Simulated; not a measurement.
{"formula": "AuOsBr6", "space_group": "C2/m", "property": "Mössbauer parameters", "of": {"nucleus": "197Au"}, "method": {"name": "r²SCAN+rVV10", "program": "dft", "known_error": "Those of linear gold(I) were 11 to 38% too small, and those of square-planar gold(III) up to 1.9 mm/s off, most of all where the measured one is near zero. These runs use the DFT code's usual PAW data, as the ground state did."}, "notes": ["The hyperfine field rests on the calculated magnetic order, leaves out its orbital and dipolar parts, which can be as large, and isn't given as a value. It has hardly been tested at this nucleus, and may be several times off.", "Spin–orbit coupling is left out, which can move the gradients at and beside Au and Os. In our tests it moved some heavy elements' by next to nothing, and Bi's in Bi₂Se₃ by over half.", "The gradients are those of the magnetic state, whose order, uneven filling of the orbitals or slight distortion can give a site a gradient or an asymmetry that the structure's symmetry forbids.", "Where the asymmetry is near 1, the signs and Vzz's axis say little.", "The remaining notes are on the crystal's structure and ground state.", "Without a U, the gap in r²SCAN+rVV10 of a compound with moments on an open d shell can be several times too narrow.", "The magnetic orders were compared without spin–orbit coupling, which is strong on Os, and can change which is lowest.", "r²SCAN+rVV10 can choose the wrong magnetic order, or give one to a crystal that really has none."], "caution": "The crystal's structure or ground state is in some doubt; see the notes after the results.", "values": {"sites": {"Au": {"isomer_shift_mm_per_s": null, "quadrupole_splitting_mm_per_s": 0.98, "Vzz_1e21_V_per_m2": 8.06, "asymmetry": 0.95, "Vzz_axis": "at 89° to its shortest bond (to Br)", "contact_hyperfine_field_T": null}}}, "structure": {"cell": {"a": 6.825, "b": 10.77, "c": 6.763, "beta": 113.48}, "sites": [["Au", "2a", 0, 0, 0], ["Os", "2d", 0, 0.5, 0.5], ["Br", "4i", 0.2855, 0, 0.7127], ["Br", "8j", 0.2419, 0.3394, 0.7458]], "relaxed_in": "r²SCAN+rVV10", "starting_structure": "a calculated one from the Alexandria database"}, "ground_state": {"method": "r²SCAN+rVV10", "program": "dft", "energy_above_hull_meV_per_atom": 18, "magnetic_order": "antiferromagnetic"}, "notes_on_the_results": {"notes": ["The parameters are for atoms at rest. Velocities are for the γ ray of 77.3 keV. The splitting has the sign of eQVzz, for the ground level's tabulated quadrupole moment Q of +547 mb (Stone, IAEA, INDC(NDS)-0833, 2021).", "At Au the isomer shift comes out as −1.15 mm/s.", "At Au the calculation gives a contact hyperfine field of size 84.0 T.", "By Löwdin's projections in the DFT code, Au's d orbitals hold 9.54 electrons, and dxy + dx²−y² − (dxz + dyz)/2 − dz² is −0.32, with z along the axis of Vzz. These counts move charge from anions to cations, so they compare only between sites with like neighbours, and to about 0.03 electron. A positive imbalance makes Vzz more positive, but uneven p orbitals, which aren't counted, often outweigh it.", "The isomer shift is against a source in Pt, from the density at the nucleus by a straight line that is fitted to the measured shifts of 12 sites. It misses those by nearly a fifth of their range, so the shift isn't given as a value.", "The remaining notes are on the crystal's structure and ground state.", "In its magnetic order, a distortion shifts atoms by up to 0.02 Å, which is averaged out in the structure that is given.", "The ground state's band edges weren't searched for again with spin–orbit coupling, so its gap with that may be too wide."]}, "run_times": {"this_property": ["r²SCAN+rVV10 single point with electric field gradients (32 atoms, 72 k-points, spin-polarised): 65 s on 16 vCPUs (Intel Xeon).", "r²SCAN+rVV10 single point (32 atoms, 72 k-points, spin-polarised): 2.2 min on 16 vCPUs (Intel Xeon).", "Together these used 52 vCPU-minutes."]}}